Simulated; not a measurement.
{"formula": "Mg2Ti3O8", "space_group": "P6_3mc", "property": "Raman spectrum", "method": {"name": "harmonic modes at Γ, from force constants, Born charges and Raman tensors by perturbation theory in r²SCAN, with Placzek's formula for a powder's areas at 532 nm and 300 K, off resonance", "program": "The DFT code, with our own scripts for the modes, their symmetries and their areas", "known_error": "In our tests on 40 insulators, half of 110 measured Raman lines were met within 1.4%, and nine in ten within 7%; none of those crystals had an imaginary mode at Γ."}, "notes": ["Strongest means of largest area. Widths aren't calculated, and a narrow line may stand taller.", "Only a few kinds of bond are examined in naming a mode's motion, so it may also stretch others.", "The remaining notes are on the crystal's structure and ground state.", "In a wide-gap oxide of Ti, V, Nb, Ta, Mo or W, the gap in r²SCAN is typically 0 to 15% below the measured edge of absorption, by our tests."], "caution": "Some of these results are doubtful; see the notes after them.", "structure": {"cell": {"a": 5.915, "c": 9.341}, "sites": [["Mg", "2b", "1/3", "2/3", 0], ["Mg", "2b", "1/3", "2/3", 0.3931], ["Ti", "6c", 0.1628, 0.8372, 0.6726], ["O", "2a", 0, 0, 0.0649], ["O", "2b", "1/3", "2/3", 0.7856], ["O", "6c", 0.1634, 0.8366, 0.2713], ["O", "6c", 0.4811, 0.5189, 0.5503]], "relaxed_in": "r²SCAN", "starting_structure": "a calculated one from the Materials Project"}, "values": {"lines_allowed_by_symmetry": 34, "strongest_line_cm-1": null, "strongest_line_percent_of_area": null, "strongest_line_efficiency_1e-9_per_cm_per_sr": null, "total_efficiency_1e-9_per_cm_per_sr": null, "lines": [{"frequency_cm-1": 87, "symmetry": "E2", "area_percent_of_strongest": null, "kinetic_energy_and_motion": "Ti 83%"}, {"frequency_cm-1": 96, "symmetry": "E1", "area_percent_of_strongest": null, "kinetic_energy_and_motion": "Ti 94%"}, {"frequency_cm-1": 107, "symmetry": "E2", "area_percent_of_strongest": null, "kinetic_energy_and_motion": "Ti 86%"}, {"frequency_cm-1": 171, "symmetry": "E1", "area_percent_of_strongest": null, "kinetic_energy_and_motion": "Ti 63%, O 25%; stretches Ti–O"}, {"frequency_cm-1": 189, "symmetry": "E2", "area_percent_of_strongest": null, "kinetic_energy_and_motion": "O 55%, Ti 25%, Mg 20%; stretches Ti–O"}, {"frequency_cm-1": 222, "symmetry": "E2", "area_percent_of_strongest": null, "kinetic_energy_and_motion": "O 52%, Mg 40%"}, {"frequency_cm-1": 250, "symmetry": "A1", "area_percent_of_strongest": null, "kinetic_energy_and_motion": "Mg 64%, O 33%"}, {"frequency_cm-1": 250, "symmetry": "E1", "area_percent_of_strongest": null, "kinetic_energy_and_motion": "O 77%, Mg 18%"}, {"frequency_cm-1": 259, "symmetry": "E2", "area_percent_of_strongest": null, "kinetic_energy_and_motion": "O 44%, Mg 32%, Ti 24%"}, {"frequency_cm-1": 292, "symmetry": "E1", "area_percent_of_strongest": null, "kinetic_energy_and_motion": "O 55%, Mg 42%"}, {"frequency_cm-1": 309, "symmetry": "E2", "area_percent_of_strongest": null, "kinetic_energy_and_motion": "O 65%, Mg 34%"}, {"frequency_cm-1": 316, "symmetry": "E1", "area_percent_of_strongest": null, "kinetic_energy_and_motion": "O 74%"}, {"frequency_cm-1": 336, "symmetry": "A1", "area_percent_of_strongest": null, "kinetic_energy_and_motion": "Mg 79%, O 19%; stretches Mg–O"}, {"frequency_cm-1": 345, "symmetry": "E1", "area_percent_of_strongest": null, "kinetic_energy_and_motion": "Mg 60%, O 36%"}, {"frequency_cm-1": 367, "symmetry": "E2", "area_percent_of_strongest": null, "kinetic_energy_and_motion": "O 66%, Mg 21%; stretches Mg–O"}, {"frequency_cm-1": 391, "symmetry": "A1", "area_percent_of_strongest": null, "kinetic_energy_and_motion": "O 56%, Mg 25%, Ti 19%"}, {"frequency_cm-1": 416, "symmetry": "E1", "area_percent_of_strongest": null, "kinetic_energy_and_motion": "O 82%; stretches Ti–O"}, {"frequency_cm-1": 427, "symmetry": "E2", "area_percent_of_strongest": null, "kinetic_energy_and_motion": "O 90%; stretches Ti–O"}, {"frequency_cm-1": 459, "symmetry": "E1", "area_percent_of_strongest": null, "kinetic_energy_and_motion": "O 62%, Ti 28%; stretches Ti–O"}, {"frequency_cm-1": 462, "symmetry": "E2", "area_percent_of_strongest": null, "kinetic_energy_and_motion": "O 90%"}, {"frequency_cm-1": 474, "symmetry": "A1", "area_percent_of_strongest": null, "kinetic_energy_and_motion": "O 89%"}, {"frequency_cm-1": 493, "symmetry": "E1", "area_percent_of_strongest": null, "kinetic_energy_and_motion": "O 93%"}, {"frequency_cm-1": 504, "symmetry": "E2", "area_percent_of_strongest": null, "kinetic_energy_and_motion": "O 67%, Ti 18%, Mg 15%"}, {"frequency_cm-1": 541, "symmetry": "A1", "area_percent_of_strongest": null, "kinetic_energy_and_motion": "Ti 56%, O 36%"}, {"frequency_cm-1": 556, "symmetry": "A1", "area_percent_of_strongest": null, "kinetic_energy_and_motion": "O 89%; stretches Mg–O"}, {"frequency_cm-1": 559, "symmetry": "E2", "area_percent_of_strongest": null, "kinetic_energy_and_motion": "O 83%, Mg 16%; stretches Mg–O"}, {"frequency_cm-1": 561, "symmetry": "E1", "area_percent_of_strongest": null, "kinetic_energy_and_motion": "O 78%, Mg 22%; stretches Mg–O"}, {"frequency_cm-1": 599, "symmetry": "A1", "area_percent_of_strongest": null, "kinetic_energy_and_motion": "Ti 55%, O 45%; stretches Ti–O"}, {"frequency_cm-1": 601, "symmetry": "E1", "area_percent_of_strongest": null, "kinetic_energy_and_motion": "O 75%, Ti 25%; stretches Ti–O"}, {"frequency_cm-1": 601, "symmetry": "E2", "area_percent_of_strongest": null, "kinetic_energy_and_motion": "O 68%, Ti 29%; stretches Ti–O"}, {"frequency_cm-1": 644, "symmetry": "A1", "area_percent_of_strongest": null, "kinetic_energy_and_motion": "O 93%; stretches Ti–O and Mg–O"}, {"frequency_cm-1": 671, "symmetry": "E1", "area_percent_of_strongest": null, "kinetic_energy_and_motion": "O 99%; stretches Ti–O"}, {"frequency_cm-1": 674, "symmetry": "E2", "area_percent_of_strongest": null, "kinetic_energy_and_motion": "O 95%; stretches Ti–O"}, {"frequency_cm-1": 702, "symmetry": "A1", "area_percent_of_strongest": null, "kinetic_energy_and_motion": "O 99%; stretches Ti–O and Mg–O"}], "optical_modes_by_where_symmetry_allows_them": {"Raman": "13E2", "Raman and infrared": "9A1 + 12E1", "neither Raman nor infrared": "3A2 + 10B1 + 3B2"}, "mean_electronic_permittivity": 4.59}, "ground_state": {"method": "r²SCAN", "program": "dft", "energy_above_hull_meV_per_atom": 48, "magnetic_order": "none"}, "notes_on_the_results": {"notes": ["By the unsettled areas, the line of largest area, at 96 cm⁻¹ and of symmetry E1, has an efficiency of 303 × 10⁻⁹ per cm and steradian, and 22% of the area of all the transverse lines. Together, they have 1349 × 10⁻⁹ per cm and steradian.", "The line at 189 cm⁻¹ is 72% as strong as the strongest, so the calculation's error could make them change places.", "No strongest line or area counts as a value, since the structure is unstable as calculated.", "For the three strongest lines by the unsettled areas, the sites with at least 15% of the kinetic energy are: Ti (94%) in the E1 line at 96 cm⁻¹; O4 (32%), Ti (25%) and Mg1 (16%) in the E2 line at 189 cm⁻¹; O3 (41%), O4 (33%) and O2 (15%) in the A1 line at 702 cm⁻¹. An element's sites are numbered in the structure's order.", "An imaginary frequency means that in r²SCAN the crystal would distort along that vibration. Moving the atoms along the vibration at 84i cm⁻¹ would lower the space group to P31c.", "Polar modes are given at their transverse frequencies, with only the Raman area that is scattered within about 15 cm⁻¹ of those. Their longitudinal and oblique waves scatter at other frequencies, up to 767 cm⁻¹, and are left out of the lines, the total and the shares.", "An imaginary mode, B2 at 84i cm⁻¹, isn't Raman-active, and so isn't among the lines.", "Its harmonic spectrum, by frozen waves, has a mode of 84i cm⁻¹ at Γ, so the crystal may distort at 0 K, and all of this is for the undistorted structure.", "The remaining notes are on the crystal's structure and ground state.", "Learned potentials relaxed some other structures of this formula and put them higher, and DFT didn't calculate them, so one may still be lower."]}, "run_times": {"this_property": ["r²SCAN DFPT Γ-point phonons, permittivity and Born charges with their ground state (26 atoms, 48 k-points, further k-points of its own for the field's response): 72 s on 16 vCPUs (AMD EPYC).", "r²SCAN DFPT Raman tensors and χ⁽²⁾ with their ground state (26 atoms, 18 k-points, 75-point k-mesh for the density and further k-points of its own for the field's response): 79 s on 16 vCPUs (AMD EPYC).", "Together these used 40 vCPU-minutes."]}}